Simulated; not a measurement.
{"formula": "La14MgIn", "space_group": "P4/mmm", "property": "relaxed structure and formation energy", "method": {"name": "r²SCAN", "program": "dft", "known_error": "On alloys and other crystals with few anions or none in our tests, it missed measured formation enthalpies by 0.05 eV per atom and volumes by 1.5% on average. Its competing phases and elements may have used any of our builds. Put on one zero, their energies agreed within 0.13 meV per atom in nine of ten, but about one magnetic run in fifty ended in another state."}, "notes": ["A learned potential took the relaxation's first steps, and DFT finished it. No distortion of lower symmetry was looked for, except any that an order of spins or orbitals brings, so the crystal may be unstable against one.", "The hull is built from a list of measured and predicted phases of these elements, in the same method. Most of those were relaxed by a learned potential and then loosely by DFT, which in a few left the potential's cell as it was.", "The states at the Fermi level are averaged over about 0.1 eV.", "A label such as La1 counts that element's sites, in the structure's order.", "The formation energy is relative to double hcp La, hcp Mg and tetragonal In.", "Our list of phases has no other structure of this formula, so none was compared."], "caution": "Some of these results are doubtful; see the notes after them.", "values": {"formation_energy_eV_per_atom": -0.097, "energy_above_hull_meV_per_atom": 21, "cohesive_energy_eV_per_atom": 3.79, "band_gap_eV": 0.0, "states_at_fermi_level_per_eV_per_atom": 1.08, "unenhanced_sommerfeld_coefficient_mJ_per_K2_per_mol_of_atoms": 2.54, "density_g_per_cm3": 6.08, "volume_Å3_per_atom": 35.55, "magnetic_order": "antiferromagnetic", "kind_of_order_is_decided_in_this_method": true, "net_moment_μB_per_formula_unit": 0.0, "dimensions_of_bonding": 3, "is_polar": false, "nearest_neighbours_Å": {"La–In": 3.63, "La–La": 3.64, "La–Mg": 3.65}, "neighbours": {"La1, La2 and La4": "12 La at 3.70 to 3.74 Å [cuboctahedron]", "La3": "8 La at 3.64 Å, 2 Mg at 3.70 Å and 2 In at 3.70 Å [cuboctahedron]", "La5": "1 In at 3.63 Å, 10 La at 3.64 to 3.74 Å and 1 Mg at 3.65 Å [cuboctahedron]", "Mg": "12 La (8 at 3.65 and 4 at 3.70 Å) [cuboctahedron]", "In": "12 La (8 at 3.63 and 4 at 3.70 Å) [cuboctahedron]"}, "energy_above_that_mixture_meV_per_atom": 21}, "structure": {"cell": {"a": 7.4, "c": 10.388}, "sites": [["La", "1a", 0, 0, 0], ["La", "1c", 0.5, 0.5, 0], ["La", "2e", 0, 0.5, 0.5], ["La", "2f", 0, 0.5, 0], ["La", "8r", 0.2515, 0.2515, 0.256], ["Mg", "1b", 0, 0, 0.5], ["In", "1d", 0.5, 0.5, 0.5]], "relaxed_in": "r²SCAN", "before_relaxation": {"source": "a calculated one from the Alexandria database", "space_group": "P4/mmm", "cell": {"a": 7.284, "c": 10.493}, "sites": [["La", "1a", 0, 0, 0], ["La", "1c", 0.5, 0.5, 0], ["La", "2e", 0, 0.5, 0.5], ["La", "2f", 0, 0.5, 0], ["La", "8r", 0.2522, 0.2522, 0.2555], ["Mg", "1b", 0, 0, 0.5], ["In", "1d", 0.5, 0.5, 0.5]]}}, "notes_on_the_results": {"notes": ["The La₃In in the mixture lies 6 meV per atom below a measured form, which is in space group Pm-3m (COD 1538828).", "Only some starts reach its moments, and DFT often gives such a metal moments that the real one lacks, so this one's may not be real."]}, "run_times": {"relaxation_and_ground_state": ["The learned potential PET-MAD, first guess at the structure, which DFT may not use (16 atoms): 12 s on 4 vCPUs (AMD EPYC).", "r²SCAN single point, 13 runs (16 atoms): from 29 s (64 k-points, light settings) to 1.9 min (64 k-points, spin-polarised, light settings) on 4 vCPUs (Intel Xeon), summing to 17 min.", "r²SCAN single point, 9 runs (spin-polarised, light settings): from 16 s (16 atoms, 64 k-points) to 71 s (64 atoms, 16 k-points) on 16 vCPUs (AMD EPYC), summing to 5.4 min.", "r²SCAN relaxation, 7 runs: from 17 s (16 atoms, 72 k-points, 6 steps) to 8.1 min (32 atoms, 196 k-points, spin-polarised, 3 steps) on 16 vCPUs, summing to 14 min.", "r²SCAN single point with band energies (32 atoms, 196 k-points, bands at 42 k-points, spin-polarised): 2.9 min on 16 vCPUs (AMD EPYC).", "Together these used 7.0 vCPU-hours."]}}